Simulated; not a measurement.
{"formula": "CoAsS", "space_group": "Pmn2_1", "property": "electric field gradients and quadrupole couplings", "method": {"name": "r²SCAN", "program": "dft", "known_error": "In our tests on 74 crystals, 83 quadrupole couplings of various elements lay typically 10% from the measured ones, and within 25% four times in five, though small ones can be far off."}, "notes": ["The gradients are for atoms at rest. Vzz is the tensor's principal value of largest size. A coupling is the size of eQVzz/h, for the isotope's tabulated quadrupole moment Q (Stone, IAEA, INDC(NDS)-0833, 2021)."], "caution": "Some of these results are doubtful; see the notes after them.", "values": {"sites": {"Co": {"Vzz_1e21_V_per_m2": 1.4, "asymmetry": 0.96, "isotope": "59Co", "quadrupole_coupling_size_MHz": 14.2, "highest_NQR_line_MHz": 2.74}, "As": {"Vzz_1e21_V_per_m2": 25.0, "asymmetry": 0.08, "Vzz_axis": "towards a neighbouring S", "isotope": "75As", "quadrupole_coupling_size_MHz": 188, "highest_NQR_line_MHz": 94.2}, "S": {"Vzz_1e21_V_per_m2": 8.02, "asymmetry": 0.71, "isotope": "33S", "quadrupole_coupling_size_MHz": 13.5, "highest_NQR_line_MHz": 7.26}}}, "structure": {"cell": {"a": 3.467, "b": 4.585, "c": 5.546}, "sites": [["Co", "2a", 0, 0.2388, 0], ["As", "2a", 0, 0.4585, 0.3758], ["S", "2a", 0, 0.0512, 0.6258]], "relaxed_in": "r²SCAN", "starting_structure": "a measured one from the Crystallography Open Database"}, "ground_state": {"method": "r²SCAN", "program": "dft", "energy_above_hull_meV_per_atom": 0, "magnetic_order": "none"}, "notes_on_the_results": {"notes": ["By Löwdin's projections, As's p orbital along the axis of Vzz holds 0.87 electrons, and the two across it 1.23 each on average. These counts move charge from anions to cations, so they compare only between sites with like neighbours, and to about 0.03 electron. They can explain a change of tens of percent in a gradient, but no smaller one.", "Where the asymmetry is near 1, Vzz's sign and axis say little.", "The remaining notes are on the crystal's structure and ground state.", "The crystal's relaxation began in space group P2_1 with 6 atoms in the primitive cell, and ended within 0.03 Å of the higher symmetry of space group Pmn2_1.", "In r²SCAN, a gap as narrow as this crystal's is often half the real one, or less."]}, "run_times": {"this_property": ["r²SCAN single point with electric field gradients (6 atoms, 420 k-points): 11 s on 4 vCPUs (AMD EPYC).", "r²SCAN single point (6 atoms, 420 k-points): 10 s on 4 vCPUs (AMD EPYC).", "Together these used 84 vCPU-seconds."]}}